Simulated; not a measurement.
{"formula": "Rb2WO4", "space_group": "C2/m", "property": "electric field gradients and quadrupole couplings", "method": {"name": "r²SCAN", "program": "dft", "known_error": "In our tests on 74 crystals, 83 quadrupole couplings of various elements lay typically 10% from the measured ones, and within 25% four times in five, though small ones can be far off."}, "notes": ["The gradients are for atoms at rest. Vzz is the tensor's principal value of largest size. A coupling is the size of eQVzz/h, for the isotope's tabulated quadrupole moment Q (Stone, IAEA, INDC(NDS)-0833, 2021). A site's number counts its element's sites in the structure's order.", "Spin–orbit coupling is left out, which can move the gradients at and beside W. In our tests it moved some heavy elements' by next to nothing, and Bi's in Bi₂Se₃ by over half.", "We haven't compared a gradient at W with measurement, so the known error doesn't cover it.", "The remaining notes are on the crystal's structure and ground state.", "In a wide-gap oxide of Ti, V, Nb, Ta, Mo or W, the gap in r²SCAN is typically 0 to 15% below the measured edge of absorption, by our tests."], "caution": "Some of these results are doubtful; see the notes after them.", "structure": {"cell": {"a": 12.874, "b": 6.27, "c": 7.874, "beta": 115.82}, "sites": [["Rb", "4i", 0.0104, 0, 0.2368], ["Rb", "4i", 0.3444, 0, 0.2553], ["W", "4i", 0.3257, 0, 0.7774], ["O", "4i", 0.1746, 0, 0.6258], ["O", "4i", 0.4097, 0, 0.6472], ["O", "8j", 0.1421, 0.2681, 0.0782]], "relaxed_in": "r²SCAN", "starting_structure": "a measured one from the Crystallography Open Database"}, "values": {"sites": {"Rb1": {"Vzz_1e21_V_per_m2": -3.55, "asymmetry": 0.31, "Vzz_axis": "towards a neighbouring O", "isotope": "87Rb", "quadrupole_coupling_size_MHz": 11.5, "highest_NQR_line_MHz": 5.82}, "Rb2": {"Vzz_1e21_V_per_m2": 3.83, "asymmetry": 0.91, "Vzz_axis": "along b", "isotope": "87Rb", "quadrupole_coupling_size_MHz": 12.4, "highest_NQR_line_MHz": 6.99}, "W": {"Vzz_1e21_V_per_m2": -6.26, "asymmetry": 0.66}, "O1": {"Vzz_1e21_V_per_m2": 0.91, "asymmetry": 0.51, "isotope": "17O", "quadrupole_coupling_size_MHz": 0.564, "highest_NQR_line_MHz": 0.162}, "O2": {"Vzz_1e21_V_per_m2": 0.89, "asymmetry": 0.92, "isotope": "17O", "quadrupole_coupling_size_MHz": 0.548, "highest_NQR_line_MHz": 0.147}, "O3": {"Vzz_1e21_V_per_m2": -1.04, "asymmetry": 0.88, "isotope": "17O", "quadrupole_coupling_size_MHz": 0.643, "highest_NQR_line_MHz": 0.173}}}, "ground_state": {"method": "r²SCAN", "program": "dft", "energy_above_hull_meV_per_atom": 0, "magnetic_order": "none"}, "notes_on_the_results": {"notes": ["Where the asymmetry is near 1, Vzz's sign and axis say little."]}, "run_times": {"this_property": ["r²SCAN single point with electric field gradients (14 atoms, 144 k-points): 6 s on 16 vCPUs (AMD EPYC)."]}}